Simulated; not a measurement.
{"formula": "GeO2", "space_group": "Pbcn", "property": "phonon spectrum", "method": {"name": "harmonic phonons by finite displacements in r²SCAN", "program": "The DFT code for the forces and phonopy 4.13 for the interpolation, with our own scripts for the force constants and sums", "known_error": "In our tests of r²SCAN on insulators without moments, the highest optical frequency at Γ, without any longitudinal shift, was typically 1.3% from the measured one (91 crystals) and the entropy at 298 K 1.2% (62), with nine in ten within about 6 and 4%, but one soft polar mode was 30% too low."}, "notes": ["The force constants are from frozen waves at 9 distinct wavevectors, on a superlattice that is at least 12 Å across.", "The LO–TO splitting is from Born charges and ε∞ found by perturbation theory with r²SCAN.", "The sums over the modes are given whether or not the crystal survives to each temperature, and leave out anharmonicity and thermal expansion.", "An instability between the calculated wavevectors could be missed, as could a weak one to a uniform strain.", "The Debye temperature is that of a Debye spectrum with the same mean frequency, and can lie far from the usual one, which rests on the sound waves.", "The dispersion's lines are in the reciprocal axes of the conventional cell, and run from Γ up to the wave that doubles the primitive cell. A point with * is interpolated, which is least sure for the lowest branches, and can make a real mode imaginary. At ζ = 0 the longitudinal modes have their shift for that direction.", "Wavevectors q are in the reciprocal axes of the conventional cell.", "The remaining notes are on the crystal's structure and ground state.", "The gap in r²SCAN is typically 20 to 30% too narrow, by our tests."], "values": {"has_imaginary_modes": false, "highest_frequency_cm-1": 823, "optical_frequencies_at_gamma_cm-1": [199, 204, 218, 262, 271, 288, 296, 309, 311, 337, 356, 405, 405, 407, 419, 432, 446, 503, 522, 552, 554, 558, 571, 571, 613, 622, 644, 699, 719, 723, 742, 790, 821], "frequencies_at_zone_boundary_cm-1": {"q = (0, 1/2, 0)": [133, 133, 161, 161, 231, 231, 257, 257, 272, 272, 347, 347, 352, 352, 408, 408, 414, 414, 490, 490, 499, 499, 553, 553, 571, 571, 611, 611, 677, 677, 716, 716, 762, 762, 808, 808], "q = (1/2, 1/2, 0)": [143, 143, 200, 200, 210, 210, 276, 276, 296, 296, 304, 304, 363, 363, 388, 388, 407, 407, 473, 473, 514, 514, 534, 534, 598, 598, 604, 604, 606, 606, 715, 715, 775, 775, 818, 818], "q = (0, 0, 1/2)": [144, 144, 157, 157, 199, 199, 272, 272, 281, 281, 313, 313, 350, 350, 387, 387, 394, 394, 482, 482, 500, 500, 509, 509, 587, 587, 631, 631, 676, 676, 718, 718, 764, 764, 807, 807], "q = (1/2, 0, 1/2)": [167, 167, 167, 167, 242, 242, 242, 242, 332, 332, 332, 332, 363, 363, 363, 363, 421, 421, 421, 421, 531, 531, 531, 531, 602, 602, 602, 602, 635, 635, 635, 635, 805, 805, 805, 805], "q = (1/2, 0, 0)": [170, 170, 178, 178, 245, 245, 257, 257, 292, 292, 307, 307, 358, 358, 358, 358, 424, 424, 463, 463, 485, 485, 548, 548, 555, 555, 612, 612, 633, 633, 688, 688, 802, 802, 818, 818], "q = (1/2, 1/2, 1/2)": [182, 182, 182, 182, 204, 204, 204, 204, 328, 328, 328, 328, 378, 378, 378, 378, 446, 446, 446, 446, 520, 520, 520, 520, 613, 613, 613, 613, 646, 646, 646, 646, 796, 796, 796, 796], "q = (0, 1/2, 1/2)": [185, 185, 185, 185, 236, 236, 236, 236, 316, 316, 316, 316, 345, 345, 345, 345, 447, 447, 447, 447, 539, 539, 539, 539, 598, 598, 598, 598, 681, 681, 681, 681, 793, 793, 793, 793]}, "dispersion_cm-1": {"(ζ, 0, 0)": {"ζ = 0": [0, 0, 0, 199, 204, 218, 268, 271, 288, 296, 311, 337, 356, 392, 405, 405, 407, 419, 432, 446, 503, 522, 552, 558, 571, 571, 613, 619, 622, 699, 719, 723, 742, 790, 807, 821], "ζ = 1/4*": [91, 101, 150, 199, 209, 232, 264, 268, 276, 296, 306, 324, 357, 384, 386, 397, 407, 420, 436, 449, 499, 508, 541, 554, 569, 577, 595, 611, 649, 660, 684, 709, 777, 801, 812, 820], "ζ = 1/2": [170, 170, 178, 178, 245, 245, 257, 257, 292, 292, 307, 307, 358, 358, 358, 358, 424, 424, 463, 463, 485, 485, 548, 548, 555, 555, 612, 612, 633, 633, 688, 688, 802, 802, 818, 818]}, "(0, ζ, 0)": {"ζ = 0": [0, 0, 0, 199, 204, 218, 262, 271, 288, 296, 309, 311, 337, 405, 405, 407, 419, 432, 446, 474, 503, 522, 552, 554, 558, 571, 613, 622, 644, 699, 714, 719, 742, 790, 792, 821], "ζ = 1/4*": [75, 78, 129, 189, 206, 227, 245, 266, 293, 313, 315, 322, 326, 389, 409, 413, 413, 428, 467, 477, 510, 518, 523, 540, 584, 588, 596, 630, 649, 700, 704, 724, 746, 782, 796, 818], "ζ = 1/2": [133, 133, 161, 161, 231, 231, 257, 257, 272, 272, 347, 347, 352, 352, 408, 408, 414, 414, 490, 490, 499, 499, 553, 553, 571, 571, 611, 611, 677, 677, 716, 716, 762, 762, 808, 808]}, "(0, 0, ζ)": {"ζ = 0": [0, 0, 0, 199, 204, 218, 262, 281, 288, 296, 309, 311, 337, 356, 405, 407, 413, 419, 446, 498, 503, 522, 552, 554, 558, 571, 613, 622, 644, 699, 719, 723, 742, 790, 791, 821], "ζ = 1/4*": [76, 81, 146, 198, 208, 225, 225, 230, 282, 295, 302, 354, 364, 368, 373, 382, 407, 412, 458, 493, 509, 523, 523, 533, 544, 587, 624, 635, 657, 685, 717, 727, 743, 785, 799, 815], "ζ = 1/2": [144, 144, 157, 157, 199, 199, 272, 272, 281, 281, 313, 313, 350, 350, 387, 387, 394, 394, 482, 482, 500, 500, 509, 509, 587, 587, 631, 631, 676, 676, 718, 718, 764, 764, 807, 807]}}, "density_of_states": {"bin_width_cm-1": 50, "percent_of_modes": [0, 1, 3, 8, 7, 7, 9, 10, 7, 5, 9, 8, 8, 5, 3, 6, 5]}, "mean_frequency_cm-1": 456, "mean_frequency_by_element_cm-1": {"Ge": 287, "O": 541}, "debye_temperature_of_the_mean_frequency_K": 875, "widest_gap_cm-1": 14, "branch_groups": [{"branches": 32, "range_cm-1": [0, 727], "kinetic_energy_percent": {"O": 63, "Ge": 37}}, {"branches": 4, "range_cm-1": [741, 823], "kinetic_energy_percent": {"O": 95}}], "zero_point_energy_meV_per_atom": 84.8, "vibrational_free_energy_meV_per_atom": {"50 K": 85, "100 K": 84, "200 K": 80, "298 K": 69, "600 K": 5, "1000 K": -133}, "vibrational_entropy_J_per_K_mol_atoms": {"50 K": 0.3, "100 K": 1.9, "200 K": 7.3, "298 K": 13.1, "600 K": 27.0, "1000 K": 38.8}, "isochoric_heat_capacity_J_per_K_mol_atoms": {"50 K": 0.9, "100 K": 4.4, "200 K": 11.9, "298 K": 16.8, "600 K": 22.3, "1000 K": 23.9}, "isochoric_specific_heat_at_298_K_J_per_g_K": 0.481, "mean_on_site_force_constant_N_per_m": {"Ge": 428, "O": 303}, "rms_displacement_along_one_axis_at_298_K_Å": {"Ge": 0.049, "O": 0.059}, "rms_displacement_along_one_axis_at_0_K_Å": {"Ge": 0.031, "O": 0.048}, "rms_displacement_by_axis_at_298_K_Å": {"Ge": {"a": 0.051, "b": 0.05, "c": 0.047}, "O": {"a": 0.061, "b": 0.059, "c": 0.057}}}, "measured": ["Measured on GeO2 (tetragonal, P42/mnm): Debye temperature 870 K.", "Measured on GeO2 (rutile, P42/mnm): Debye temperature 773.3 K (293 K, from elastic constants, Hill average of single-crystal elastic constants, ultrasonic pulse).", "Measured on GeO2 (hexagonal, P3121): heat capacity 52.1 J/(mol K).", "Measured on GeO2 (hexagonal, P3121): heat capacity 12.45 cal/(mol K) (298.15 K).", "Measured on GeO2 (hexagonal, P3121): heat capacity 12.412 cal/(mol K), or 17.311 J/(K·mol of atoms) (298 K).", "Measured on GeO2 (rutile, P42/mnm): highest zone-centre phonon 870 cm⁻¹ (single crystal, nonpolarized backscattering Raman).", "Measured on GeO2 (rutile, P42/mnm): highest zone-centre phonon 870 cm⁻¹ (single crystal, B2g, Raman).", "Measured on GeO2 (tetragonal, P42/mnm): standard entropy 39.71 J/(mol K) (298 K).", "Measured on GeO2 (phase not stated): standard entropy 55.3 J/(mol K), or 18.4 J/(K·mol of atoms) (298 K).", "Measured on GeO2 (tetragonal, P42/mnm): standard entropy 40 J/(mol K) (298 K)."], "structure": {"cell": {"a": 4.31, "b": 5.326, "c": 4.771}, "sites": [["Ge", "4c", 0, 0.1578, 0.25], ["O", "8d", 0.2319, 0.1133, 0.5794]], "relaxed_in": "r²SCAN", "starting_structure": "a calculated one from the Materials Project"}, "ground_state": {"method": "r²SCAN", "program": "dft", "energy_above_hull_meV_per_atom": 36, "magnetic_order": "none"}, "notes_on_the_results": {"notes": ["The optical frequencies at Γ are without the shift of the longitudinal modes, which takes none above the highest.", "The zone's boundary is listed only where a wave doubles the cell. The softest mode there has 83% of its kinetic energy on Ge and 17% on O. Ge moves furthest.", "The remaining notes are on the crystal's structure and ground state.", "The crystal lies 36 meV per atom above another structure of this formula, one from the Materials Project in space group P4_2/mnm."]}, "run_times": {"this_property": ["r²SCAN single point (12 atoms, 256 k-points): 17 s on 4 vCPUs (AMD EPYC).", "r²SCAN single point, 63 runs: from 6 s (12 atoms, 256 k-points) to 45 s (48 atoms, 64 k-points) on 16 vCPUs, summing to 22 min.", "r²SCAN DFPT permittivity and Born charges with their ground state (12 atoms, 150 k-points, further k-points of its own for the field's response): 17 s on 16 vCPUs (AMD EPYC).", "phonopy, phonon spectrum and thermal properties from given force constants (12 atoms): 6 s on 4 vCPUs (Intel Xeon).", "phonopy, phonon density of states from given force constants (12 atoms): 2 s on 4 vCPUs (Intel Xeon).", "phonopy, phonon dispersion from given force constants (12 atoms): 1 s on 4 vCPUs (Intel Xeon).", "Together these used 6.1 vCPU-hours."]}}